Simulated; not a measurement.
{"material": "TiRe", "structure_type": "space group Pm-3m", "space_group": "Pm-3m (221)", "method": "Plane-wave PAW DFT, on a perfect, fully ordered crystal. r²SCAN, PBEsol and RPBE each relaxed it at 0 K within its space group, and searched its primitive cell for a lower electronic or magnetic state. Each keeps its own lattice. The main method is r²SCAN, whose lattice and moments any further method takes, with no such search. Spin–orbit coupling is left out unless it's named. The linearised Boltzmann equation was solved with harmonic phonons and their couplings from density-functional perturbation theory. It leaves out thermal expansion, anharmonicity, defects, and scattering by other electrons or by spins. A mean resistivity is that of the mean conductivity. A mean free path is the Fermi surface's ρλ over the resistivity, unless it's weighted by the current.", "lab_check": "This method missed its lab check. At room temperature the main method differed from the measured phonon-limited resistivities of 10 compounds by a factor of 1.6 on average (7 too low). Studies of one compound can differ by 70%. It differed from 16 less certain values, most of which include defects' resistance, by a factor of 1.9 on average (15 too low).", "conventional_cell_by_method": {"r²SCAN": {"a_A": 3.1036}, "PBEsol": {"a_A": 3.0836}, "RPBE": {"a_A": 3.1356}}, "primitive_cell_in_r²SCAN": {"vectors_A": [[3.1036, 0.0, 0.0], [0.0, 3.1036, 0.0], [0.0, 0.0, 3.1036]], "fractional_sites": [["Ti", 0.0, 0.0, 0.0], ["Re", 0.5, 0.5, 0.5]]}, "by_method": {"r²SCAN": {"resistivity_uohm_cm": {"295 K": 6.56, "373 K": 8.49, "673 K": 15.8}, "at_295_K": {"mean_free_path_nm": 9.56, "current_weighted_mean_free_path_nm": 10.7}, "on_the_0_K_Fermi_surface": {"electron_phonon_coupling": 0.389, "transport_coupling": 0.381, "log_mean_phonon_meV": 17.2, "squared_plasma_energy_eV2": 60.4}}, "PBEsol": {"resistivity_uohm_cm": {"295 K": 5.33, "373 K": 6.99, "673 K": 13.4}, "at_295_K": {"mean_free_path_nm": 11.6, "current_weighted_mean_free_path_nm": 12.7}, "on_the_0_K_Fermi_surface": {"electron_phonon_coupling": 0.303, "transport_coupling": 0.298, "log_mean_phonon_meV": 20.0, "squared_plasma_energy_eV2": 62.8}}, "RPBE": {"resistivity_uohm_cm": {"295 K": 6.66, "373 K": 8.62, "673 K": 16.1}, "at_295_K": {"mean_free_path_nm": 9.62, "current_weighted_mean_free_path_nm": 10.8}, "on_the_0_K_Fermi_surface": {"electron_phonon_coupling": 0.362, "transport_coupling": 0.356, "log_mean_phonon_meV": 16.7, "squared_plasma_energy_eV2": 55.8}}, "r²SCAN with spin–orbit coupling": {"resistivity_uohm_cm": {"295 K": 6.86, "373 K": 9.03, "673 K": 17.2}, "at_295_K": {"mean_free_path_nm": 9.69, "current_weighted_mean_free_path_nm": 10.5}, "on_the_0_K_Fermi_surface": {"electron_phonon_coupling": 0.333, "transport_coupling": 0.336, "log_mean_phonon_meV": 19.8, "squared_plasma_energy_eV2": 54.6}}}, "mean_resistivity_at_295_K": {"range_across_methods_as_percent_of_their_mean": 24.0, "over_copper's_in_the_same_functional": {"r²SCAN": 3.96, "PBEsol": 3.29, "RPBE": 3.57, "r²SCAN with spin–orbit coupling": 4.14}}, "convergence_in_r²SCAN_at_295_K": {"meshes": {"electrons": [20, 20, 20], "phonons": [5, 5, 5], "scattering": [20, 20, 20]}, "compared_with": {"electrons": [28, 28, 28], "phonons": [7, 7, 7], "scattering": [28, 28, 28]}, "largest_change_of_the_resistivity_along_an_axis_percent": 0.0}, "run_times": ["r²SCAN relaxation of the crystal, with a search for lower electronic states, in the DFT code (2 atoms): 40 s on 32 vCPUs (Intel Xeon).", "PBEsol relaxation of the crystal, with a search for lower electronic states, in the DFT code (2 atoms): 37 s on 32 vCPUs (Intel Xeon).", "RPBE relaxation of the crystal, with a search for lower electronic states, in the DFT code (2 atoms): 13 s on 32 vCPUs (AMD EPYC).", "r²SCAN phonons and phonon-limited resistivity, in the DFT code, 2 runs (2 atoms): 133 to 549 s each on 32 vCPUs (Intel Xeon).", "PBEsol phonons and phonon-limited resistivity, in the DFT code, 2 runs (2 atoms): 167 to 351 s each on 32 vCPUs (AMD EPYC, Intel Xeon).", "RPBE phonons and phonon-limited resistivity, in the DFT code, 2 runs (2 atoms): 145 to 201 s each on 32 vCPUs (AMD EPYC 9755).", "r²SCAN with spin–orbit coupling phonons and phonon-limited resistivity, in the DFT code, 2 runs (2 atoms): 703 to 816 s each on 32 vCPUs (AMD EPYC 9755, Intel Xeon).", "r²SCAN phonons and phonon-limited resistivity, in the DFT code (2 atoms): 53 s on one H100."]}